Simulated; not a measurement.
{"formula": "Li2MgVF6", "space_group": "R3", "property": "magnetic ground state among collinear orders", "method": {"name": "r²SCAN+U (U = 1 eV on V)", "program": "dft", "known_error": "On oxides and halides with a U in our tests, it told rightly whether a magnet has a net moment or is an antiferromagnet in 158 of 184, missed measured ordered moments by 0.3 μB on average, and gave an order to 10 of 11 that really have none. Its competing phases and elements may have used any of our builds. Put on one zero, their energies agreed within 0.13 meV per atom in nine of ten, but about one magnetic run in fifty ended in another state."}, "notes": ["The moments are spins alone, and a site's is that within a sphere whose radius is about 0.4 of its atom's shortest bond.", "In our tests on five chlorides and bromides, the gap in r²SCAN with a U was up to 1.5 eV too narrow. We have tested no fluoride, whose gap may be several eV too narrow."], "caution": "Some of these results are doubtful; see the notes after them.", "values": {"magnetic_order": "ferromagnetic", "kind_of_order_is_decided_in_this_method": false, "net_moment_μB_per_formula_unit": 3.0, "magnetisation_T": 0.34, "site_moments_μB": {"V": 2.28}, "list_of_orders": [{"order": "spins opposed in 2/3 of the V–V pairs at 5.09 Å and 1/3 at 5.48 Å", "energy_meV_per_magnetic_atom": -0.2}, {"order": "spins opposed in 2/3 of the V–V pairs at 5.09 Å and 2/3 at 5.48 Å", "energy_meV_per_magnetic_atom": -0.2}, {"order": "parallel spins", "energy_meV_per_magnetic_atom": 0}, {"order": "spins opposed in none of the V–V pairs at 5.09 Å and all at 5.48 Å", "energy_meV_per_magnetic_atom": 0.1}]}, "structure": {"cell": {"a": 5.085, "c": 13.894}, "sites": [["Li", "3a", 0, 0, 0], ["Li", "3a", 0, 0, 0.4975], ["Mg", "3a", 0, 0, 0.2062], ["V", "3a", 0, 0, 0.7052], ["F", "9b", 0.0048, 0.6995, 0.1142], ["F", "9b", 0.0183, 0.3431, 0.2776]], "relaxed_in": "r²SCAN+U (U = 1 eV on V)", "starting_structure": "a calculated one from the Alexandria database"}, "ground_state": {"method": "r²SCAN+U", "program": "dft", "energy_above_hull_meV_per_atom": 20}, "notes_on_the_results": {"notes": ["By their coarse meshes of k-points, the list's energies can be several meV off.", "The lowest orders that were compared lie within 1 meV per magnetic atom of each other, so in this method the crystal would order only below about 10 K, if at all, unless other pairs of spins couple more strongly.", "The magnetic order is undecided, since the lowest states are too close to rank with confidence. One of them has opposed spins and no net moment, and the values are for another.", "No state is clearly lower than this one, of those found from five collinear starts. The list's distances and energies, per V, are from rougher runs with fewer k-points, on the structure relaxed from parallel spins. With the full k-points, and relaxed only where that promised a gain, the best other state lies 0.2 meV per V lower. That is so slight that parallel spins are shown by convention. The gap depends on the order: in r²SCAN+U and on the same k-points, another state, with opposed spins and no net moment, has a gap that is 0.18 eV wider. The list leaves out the state without moments, which lies at +3372."]}}